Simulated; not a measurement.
{"formula": "AuNb4Te8", "space_group": "R-3m", "property": "band gap", "method": {"name": "HSE06, without phonons or spin–orbit coupling", "program": "dft", "known_error": "In our tests HSE06 left no gap in two magnets that are measured to have one of about 1 eV or more."}, "notes": ["The calculation keeps the crystal's symmetry, so it could miss a gap that needs orbitals or charges to order, or atoms to pair.", "Spin–orbit coupling, which is left out, can open a gap in a partly filled 4d or 5d shell.", "An atomic sphere holds only a third to three quarters of a 4d or 5d ion's spin."], "caution": "Some of these results are doubtful; see the notes after them.", "values": {"band_gap_eV": 0.0, "sizes_of_the_largest_moments_within_atomic_spheres_μB": {"Nb": 0.41}}, "structure": {"cell": {"a": 7.347, "c": 23.03}, "sites": [["Au", "3a", 0, 0, 0], ["Nb", "3b", 0, 0, 0.5], ["Nb", "9d", 0.5, 0, 0.5], ["Te", "6c", 0, 0, 0.247], ["Te", "18h", 0.1657, 0.8343, 0.0871]], "relaxed_in": "r²SCAN+rVV10", "starting_structure": "a calculated one from the Alexandria database"}, "ground_state": {"method": "r²SCAN+rVV10", "program": "dft", "energy_above_hull_meV_per_atom": 128, "band_gap_eV": 0.0, "band_gap_with_spin_orbit_eV": 0.0, "magnetic_order": "ferromagnetic", "kind_of_order_is_decided_in_this_method": false}, "notes_on_the_results": {"notes": ["Neither spin has a gap at the Fermi level in HSE06.", "HSE06's result is from a start with a U on the d or f orbitals (but none in the result), which ends 2 meV per atom below the usual start, with no atom moved.", "HSE06's run for the gap ends with other moments than the ground state's: the net moment per formula unit goes from 1.15 to 1.78 μB.", "The remaining notes are on the crystal's structure and ground state.", "The magnetic order is undecided, since the lowest states are too close to rank with confidence. DFT often gives a metal weak moments that the real one lacks, so this one's may not be real."]}, "run_times": {"this_property": ["HSE06 single point with band energies, 2 runs (13 atoms, 50 k-points, bands at 7 k-points, spin-polarised): 77 s to 3.7 min each on 16 vCPUs (AMD EPYC).", "PBEsol+U single point (13 atoms, 2×2×2 k-mesh, spin-polarised): 19 s on 4 vCPUs (Intel Xeon).", "PBEsol+U search for the lowest filling of the orbitals (13 atoms, 2×2×2 k-mesh, spin-polarised, light settings): 5.2 min on 4 vCPUs (Intel Xeon).", "PBEsol+U single point, 4 runs (13 atoms, 2×2×2 k-mesh, spin-polarised): 8 to 23 s each on 4 vCPUs (Intel Xeon), summing to 58 s.", "HSE06 single point (13 atoms, 50 k-points, spin-polarised): 4.6 min on 16 vCPUs (Intel Xeon).", "Together these used 3.0 vCPU-hours."]}}